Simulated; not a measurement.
{"formula": "Ba2B6O9(OH)4", "space_group": "P2_1", "property": "relaxed structure and ground state", "method": {"name": "SCAN", "program": "VASP 6.6.1", "in_general": "The crystal is relaxed with density functional theory in VASP, a plane-wave PAW code, using SCAN, a meta-GGA functional, with spin. DFT starts from a learned potential's guess (PET-MAD or PET-OMat) where that lies near the starting structure, and from the starting structure too where the guess goes far. A few collinear magnetic orders are tried wherever a moment survives, and the relaxation keeps the starting symmetry unless such an order lowers it. All this is at 0 K, for perfectly ordered crystals, without zero-point energy, spin–orbit coupling, a Hubbard U or long-range dispersion forces. VASP gives the energies, forces and stresses, and our own optimiser moves the atoms and the cell, with the stress corrected for the finite cutoff."}, "values": {"volume_Å3_per_atom": 9.86, "density_g_per_cm3": 3.71, "formation_energy_eV_per_atom": -2.463, "band_gap_eV": 6.01, "least_direct_gap_eV": 6.01, "magnetic_order": "none"}, "structure": {"cell": {"a": 6.823, "b": 8.7, "c": 8.454, "beta": 100.62}, "sites": [["Ba", "2a", 0.1951, 0, 0.2823], ["Ba", "2a", 0.2465, 0.1389, 0.7639], ["H", "2a", 0.184, 0.8013, 0.6048], ["H", "2a", 0.3236, 0.5486, 0.7381], ["H", "2a", 0.3791, 0.8371, 0.0077], ["H", "2a", 0.4408, 0.269, 0.2085], ["B", "2a", 0.0717, 0.3543, 0.0573], ["B", "2a", 0.0955, 0.3641, 0.367], ["B", "2a", 0.141, 0.6343, 0.0528], ["B", "2a", 0.3547, 0.5703, 0.4088], ["B", "2a", 0.3672, 0.4623, 0.963], ["B", "2a", 0.4576, 0.2937, 0.452], ["O", "2a", 0.0084, 0.5161, 0.0342], ["O", "2a", 0.0377, 0.2947, 0.2077], ["O", "2a", 0.0643, 0.7749, 0.0792], ["O", "2a", 0.0824, 0.8735, 0.5569], ["O", "2a", 0.1616, 0.528, 0.362], ["O", "2a", 0.2509, 0.2708, 0.4659], ["O", "2a", 0.2668, 0.4655, 0.7919], ["O", "2a", 0.2799, 0.336, 0.0381], ["O", "2a", 0.336, 0.6131, 0.0419], ["O", "2a", 0.4084, 0.7237, 0.4083], ["O", "2a", 0.4171, 0.9447, 0.0185], ["O", "2a", 0.4883, 0.7208, 0.6915], ["O", "2a", 0.4974, 0.9625, 0.5495]], "relaxed_in": "SCAN", "starting_structure": "a measured one from the Crystallography Open Database", "before_relaxation": {"space_group": "P2_1", "cell": {"a": 6.828, "b": 8.706, "c": 8.441, "beta": 100.61}, "sites": [["Ba", "2a", 0.1963, 0, 0.2814], ["Ba", "2a", 0.2455, 0.1389, 0.7632], ["H", "2a", 0.159, 0.8218, 0.624], ["H", "2a", 0.297, 0.5288, 0.727], ["H", "2a", 0.3889, 0.854, 0.0228], ["H", "2a", 0.462, 0.2608, 0.221], ["B", "2a", 0.0717, 0.3537, 0.0576], ["B", "2a", 0.0959, 0.362, 0.3684], ["B", "2a", 0.1409, 0.6327, 0.0528], ["B", "2a", 0.3545, 0.5709, 0.4089], ["B", "2a", 0.3665, 0.4606, 0.962], ["B", "2a", 0.4591, 0.2935, 0.4518], ["O", "2a", 0.0081, 0.5165, 0.034], ["O", "2a", 0.0356, 0.294, 0.2084], ["O", "2a", 0.0648, 0.7745, 0.0808], ["O", "2a", 0.0788, 0.8725, 0.5539], ["O", "2a", 0.1614, 0.5272, 0.3617], ["O", "2a", 0.2514, 0.2695, 0.4657], ["O", "2a", 0.2666, 0.463, 0.7915], ["O", "2a", 0.2794, 0.3351, 0.0388], ["O", "2a", 0.3353, 0.6125, 0.0419], ["O", "2a", 0.4078, 0.7248, 0.4072], ["O", "2a", 0.4179, 0.9449, 0.0167], ["O", "2a", 0.4869, 0.7213, 0.6898], ["O", "2a", 0.4963, 0.963, 0.5476]]}}, "measured": ["Measured at an unlisted temperature: a = 6.828 Å, b = 8.706 Å, c = 8.441 Å and β = 100.61° (Wang et al., Inorganic Chemistry, 2012; COD 4328246). The relaxed volume is the same. In the measured cell, the relaxed fractional coordinates put every atom but H within 0.04 Å of its measured place, and every H within 0.32 Å. A measured place of H is often rough, above all where it was found with X-rays, which hardly see H and put it too near the atom that it is bonded to."], "notes_on_the_results": {"notes": ["Relaxed Ba₂B₆O₉(OH)₄: space group P2_1, 50 atoms in the primitive cell, 9.86 Å³ per atom, 3.71 g/cm³", "Neighbours: Ba1 has 10 O at 2.65 to 3.11 Å [1 more O at 3.69 Å]. Ba2 has 11 O at 2.77 to 3.12 Å [1 more O at 3.60 Å]. H1 has 1 O at 0.97 Å, and faces 1 O at 2.19 Å (O–H···O 156°). H2 and H3 have 1 O at 0.97 Å, and face 1 O at 1.96 to 2.00 Å (O–H···O 163 to 166°). H4 has 1 O at 0.99 Å, and faces 1 O at 1.74 Å (O–H···O 170°). B1, B2, B5 and B6 have 4 O at 1.43 to 1.51 Å. B3 and B4 have 3 O at 1.36 to 1.38 Å. O1, O3, O6, O10 and O13 have 2 B at 1.36 to 1.51 Å (119 to 122° apart) and 2 Ba at 2.65 to 3.12 Å. O2, O5, O8 and O9 have 2 B at 1.36 to 1.50 Å (112 to 127° apart) and 1 Ba at 2.81 to 3.02 Å. O4, O7 and O11 have 1 H at 0.97 Å, 1 B at 1.46 to 1.48 Å and 2 Ba at 2.80 to 3.11 Å. O12 has 1 H at 0.99 Å, 1 B at 1.48 Å and 1 Ba at 2.87 Å. The shortest Ba–B distance is 3.29 Å.", "DFT ends in this structure both from the starting structure and from a learned potential's guess.", "Formation energy: −2.463 eV per atom, from bcc Ba (space group Im-3m), H₂ molecules, α-rhombohedral B (space group R-3m) and O₂ molecules.", "Magnetism: no moments survive from a start with parallel spins.", "Band gap (SCAN): 6.01 eV, direct, at Γ."]}, "run_times": {"this_calculation": ["The learned potential PET-MAD, first guess at the structure, which DFT may not use (50 atoms): 26 s on 4 vCPUs (AMD EPYC).", "VASP, SCAN single point, 3 runs (50 atoms): from 5.2 min (12 k-points, spin-polarised, light settings) to 10 min (40 k-points) on 16 vCPUs, summing to 21 min.", "The learned potential PET-OMat, finite-difference Hessian to precondition DFT's relaxation, 2 runs (50 atoms): 24 to 25 s each on 4 vCPUs (Intel Xeon).", "VASP, SCAN relaxation, 2 runs (50 atoms): 36 min (12 k-points, 13 steps) and 78 min (8 k-points, 18 steps) on 16 vCPUs.", "VASP, SCAN single point with band energies (50 atoms, 24 k-points, bands at 75 k-points): 39 min on 16 vCPUs (AMD EPYC).", "Together these used 47 vCPU-hours."]}}